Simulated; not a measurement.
{"formula": "Sr2AlIrO6", "space_group": "Fm-3m", "property": "Mössbauer parameters", "of": {"nucleus": "193Ir"}, "method": {"name": "r²SCAN", "program": "dft", "known_error": "In our tests its isomer shifts missed 7 measured ones by 0.12 mm/s on average, of a range of 2.5, but none was in an alloy."}, "notes": ["The parameters are for atoms at rest. They are calculated with harder PAW data than usual. Velocities are for the γ ray of 73 keV.", "The hyperfine field rests on the calculated magnetic order, leaves out its orbital and dipolar parts, which can be as large, and isn't given as a value. It has hardly been tested at this nucleus, and may be several times off.", "The isomer shift is against Ir metal, from the density at the nucleus by a straight line that is fitted to the measured shifts of 7 sites. So few sites make the known error itself unsure, and five of them are complex ions, which we calculated in salts of our own choice. We have compared this nucleus's splitting with measurement in only one oxide, where they agreed.", "Spin–orbit coupling is left out, which can move the gradients at and beside Ir. In our tests it moved some heavy elements' by next to nothing, and Bi's in Bi₂Se₃ by over half.", "The remaining notes are on the crystal's structure and ground state.", "Without a U, r²SCAN can turn an insulating oxide or halide with moments into a metal.", "The magnetic orders were compared without spin–orbit coupling, which is strong on Ir, and can change which is lowest.", "r²SCAN can give a metal moments that are too large, or that the real one lacks, and can choose the wrong order."], "caution": "Some of these results are doubtful; see the notes after them.", "values": {"sites": {"Ir": {"isomer_shift_mm_per_s": -0.32, "quadrupole_splitting_mm_per_s": null, "contact_hyperfine_field_T": null}}}, "structure": {"cell": {"a": 7.707}, "sites": [["Sr", "8c", 0.25, 0.25, 0.25], ["Al", "4a", 0, 0, 0], ["Ir", "4b", 0.5, 0.5, 0.5], ["O", "24e", 0.2456, 0, 0]], "relaxed_in": "r²SCAN", "starting_structure": "a calculated one from the Alexandria database"}, "ground_state": {"method": "r²SCAN", "program": "dft", "energy_above_hull_meV_per_atom": 0, "magnetic_order": "antiferromagnetic"}, "notes_on_the_results": {"notes": ["At Ir the quadrupole splitting comes out as 0.07 mm/s in size. That isn't given as a value, since a coarser mesh of k-points changes it by 0.15 mm/s.", "At Ir the calculation gives a contact hyperfine field of size 55.6 T.", "The structure's symmetry would allow no gradient at Ir, but the magnetic order, or a distortion too slight to be shown, breaks that symmetry.", "The remaining notes are on the crystal's structure and ground state.", "The Ir ions lie on a symmetry axis and, by a rough count from the net moment, may have their d level partly filled. Uniform strains that split it led to no clearly lower state, but no run started from a Jahn–Teller distortion that alternates from ion to ion. So r²SCAN could have missed a gap that needs such a distortion, or an order of the orbitals or charges.", "By the formula's charges, its Ir has four 5d electrons, and in an octahedron spin–orbit coupling usually leaves such an ion with no moment (J = 0). So the real crystal may well have no moments on Ir, and no order of them. In our tests K₂OsBr₆ and Ba₂YIrO₆ kept their moments even with the coupling, though both are really non-magnetic (Warzanowski et al., doi:10.1103/PhysRevB.108.125120, 2023; and Hammerath et al., arXiv:1707.06027, 2017)."]}, "run_times": {"this_property": ["r²SCAN single point with electric field gradients, 2 runs (20 atoms, spin-polarised, 800 eV cutoff): 41 s (500 k-points) and 70 s (864 k-points) on 16 vCPUs (AMD EPYC)."]}}